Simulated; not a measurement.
{"formula": "Ni3Pt4", "space_group": "R3", "property": "surface energy and work function", "of": {"face": "(0 0 0 1)", "terminations": ["Ni3Pt4, with Ni3Pt4 at 2.19 Å beneath it as cut", "Ni3Pt4, with Ni3Pt4 at 2.19 Å beneath it as cut"]}, "method": {"name": "r²SCAN on a slab", "program": "dft", "known_error": "In our r²SCAN tests on four faces of Fe and Ni, work functions were 0.25 to 1.0 eV too low, and Fe's mean surface energy matched measurement; other magnets' are untested."}, "notes": ["The slab was started in the crystal's magnetic order, and no other was tried at the face.", "The surface stress is rough: in our test on one face of a metal, it went from 0.8 to 1.9 N/m with the mesh and the thickness.", "The moments are sizes, for each element's outermost atoms, however deep those lie. Each is within a sphere whose radius is about 0.4 of its atom's shortest bond, so a change in that bond at the face changes the value by that alone.", "The slab's two sides end in the same planes, but their atoms may lie differently, so its energy and stress are their means, and any pair of numbers has one for each.", "The slab is bare and stoichiometric. A learned potential (PET-OMat) chose its cut and starting positions, from which r²SCAN relaxed it, with its middle held. A reconstruction may have been missed, and no other thickness was tried.", "The values leave out spin–orbit coupling.", "The remaining notes are on the crystal's structure and ground state.", "r²SCAN can give a metal moments that are too large, or that the real one lacks, and can choose the wrong order."], "values": {"mean_surface_energy_J_per_m2": 1.72, "work_function_eV": [5.27, 5.22], "mean_tensile_surface_stress_averaged_over_directions_N_per_m": 3.4, "outer_atoms_move_out_from_slab_middle_A": [{"Pt": 0.01, "Ni": -0.05}, {"Pt": 0.0, "Ni": -0.05}], "moment_within_spheres_of_topmost_atoms_μB": [{"Pt": 0.24, "Ni": 1.09}, {"Pt": 0.28, "Ni": 1.1}], "their_moment_within_spheres_in_the_crystal_μB": [{"Pt": 0.35, "Ni": 1.01}, {"Pt": 0.35, "Ni": 1.01}]}, "structure": {"cell": {"a": 7.074, "c": 6.581}, "sites": [["Ni", "9b", 0.0479, 0.2365, 0], ["Pt", "3a", 0, 0, 0.3213], ["Pt", "9b", 0.138, 0.7096, 0.3382]], "relaxed_in": "r²SCAN", "starting_structure": "a calculated one from the Alexandria database", "slab": {"atoms": 35, "thickness_A": 11.0, "surface_cell": {"a": 7.07, "b": 7.07, "gamma": 60.0}}}, "ground_state": {"method": "r²SCAN", "program": "dft", "energy_above_hull_meV_per_atom": 47, "magnetic_order": "ferromagnetic"}, "notes_on_the_results": {"notes": ["The cut breaks 27.7 Ni–Pt (2.61 to 2.72 Å), 13.8 Pt–Pt (2.66 to 2.78 Å) and 6.9 Ni–Ni (2.69 to 2.70 Å) bonds per nm², for the two new faces together."]}, "run_times": {"this_property": ["The learned potential PET-OMat, first guess at the structure, which DFT may not use (7 atoms): 7 s on 4 vCPUs (AMD EPYC).", "The learned potential PET-OMat, screening and relaxations of candidate slabs, 3 runs (at most 96 atoms): from 43 s (1 face) to 2.9 min (15 faces) on 16 vCPUs (AMD EPYC), summing to 4.5 min.", "r²SCAN relaxation in a fixed cell, 3 runs (spin-polarised, cell with vacuum, 5 steps): from 2.6 min (21 atoms, 56 k-points) to 5.0 min (35 atoms, 36 k-points) on 16 vCPUs (AMD EPYC), summing to 12 min.", "r²SCAN single point, 6 runs (spin-polarised): from 2.0 min (7 atoms, 1,920 k-points) to 4.7 min (35 atoms, 64 k-points, cell with vacuum) on 16 vCPUs (AMD EPYC), summing to 18 min.", "Together these used 9.2 vCPU-hours.", "These runs were for 3 cuts of its faces together."]}}